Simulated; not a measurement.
{"formula": "Bi2Te2O7", "space_group": "C2/m", "property": "relaxed structure and formation energy", "method": {"name": "r²SCAN", "program": "dft", "known_error": "On oxides and halides in our tests, it missed measured formation enthalpies by 0.07 eV per atom and volumes by 1% on average. Its competing phases and elements may have used any of our builds. Put on one zero, their energies agreed within 0.13 meV per atom in nine of ten, but about one magnetic run in fifty ended in another state."}, "notes": ["The values with spin–orbit coupling rest on a further run, with no atom moved. All the others leave it out. In our tests on four compounds of Pb, formation energies lay 0.12 eV per atom below measured enthalpies on average without the coupling, and 0.03 below with it.", "The hull is built from a list of measured and predicted phases of these elements, in the same method. Most of those were relaxed by a learned potential and then loosely by DFT, which in a few left the potential's cell as it was.", "Without spin–orbit coupling, which lowers free atoms of Tl, Pb, Bi and Po, the cohesive energy is too high.", "A label such as O1 counts that element's sites, in the structure's order.", "The formation energy is relative to rhombohedral Bi, trigonal Te and O₂ molecules.", "With spin–orbit coupling a gap in r²SCAN is usually too narrow, so it needn't be nearer the real one than the gap without."], "caution": "Some of these results are doubtful; see the notes after them.", "values": {"formation_energy_eV_per_atom": -1.176, "energy_above_hull_meV_per_atom": 52, "cohesive_energy_eV_per_atom": 3.81, "band_gap_eV": 2.95, "gap_is_direct": false, "least_direct_gap_eV": 3.4, "density_g_per_cm3": 7.04, "volume_Å3_per_atom": 16.84, "magnetic_order": "none", "formation_energy_with_spin_orbit_eV_per_atom": -1.082, "band_gap_with_spin_orbit_eV": 2.72, "least_direct_gap_with_spin_orbit_eV": 3.13, "dimensions_of_bonding": 3, "is_polar": false, "nearest_neighbours_Å": {"Te–O": 1.9, "Bi–O": 2.2}, "neighbours": {"Bi": "6 O (2 at 2.20, 2 at 2.39 and 2 at 2.56 Å)", "Te": "4 O (2 at 1.90, 1 at 1.99 and 1 at 2.22 Å)", "O1": "2 Te at 1.99 Å (180° apart)", "O2": "2 Bi at 2.20 Å and 1 Te at 2.22 Å", "O3": "1 Te at 1.90 Å and 2 Bi at 2.39 and 2.56 Å"}, "shortest_distances_of_other_pairs_Å": {"Bi–Bi": 3.5}, "lowest_mixture_of_other_formulas": [{"formula": "Bi2Te3O8(TeO3)", "space_group": "P2_1/c", "share_of_atoms": 0.515, "formation_energy_eV_per_atom": -1.173, "structure_is_from": "the Materials Project"}, {"formula": "Bi2O2(TeO3)", "space_group": "Aem2", "share_of_atoms": 0.485, "formation_energy_eV_per_atom": -1.27, "structure_is_from": "the Materials Project"}], "energy_above_that_mixture_meV_per_atom": 44}, "structure": {"cell": {"a": 8.161, "b": 7.837, "c": 5.853, "beta": 98.38}, "sites": [["Bi", "4g", 0, 0.277, 0], ["Te", "4i", 0.2463, 0, 0.5756], ["O", "2c", 0, 0, 0.5], ["O", "4i", 0.4999, 0, 0.2273], ["O", "8j", 0.2331, 0.1877, 0.7768]], "relaxed_in": "r²SCAN", "before_relaxation": {"source": "a calculated one from the Alexandria database", "space_group": "C2/m", "cell": {"a": 8.129, "b": 8.137, "c": 5.995, "beta": 97.52}, "sites": [["Bi", "4g", 0, 0.2826, 0], ["Te", "4i", 0.2481, 0, 0.5838], ["O", "2c", 0, 0, 0.5], ["O", "4i", 0.4967, 0, 0.2271], ["O", "8j", 0.2313, 0.1841, 0.7812]]}}, "notes_on_the_results": {"notes": ["A learned potential took the relaxation's first steps, and DFT finished it. Its relaxation looked for no distortion of lower symmetry, except any that an order of spins or orbitals brings. A separate calculation of its harmonic phonons, in the same method, gave an imaginary mode. That may mean that the crystal would distort at 0 K. These values are for the structure as given.", "Through its 6 O, Bi shares edges with 3 Bi and 2 Te, and corners with 2 Te. Through its 4 O, Te shares edges with 2 Bi, and corners with 2 Bi and 1 Te (Te–O–Te 180°).", "The crystal lies 52 meV per atom above another structure of this formula, one from the Materials Project in space group Pbcn. That structure has a formation energy of −1.228 eV per atom and 16.0 Å³ per atom, and is listed with 176 atoms in its primitive cell. On its own mesh of k-points, that structure's gap is 3.0 eV in r²SCAN.", "No moments survive from a start with parallel spins.", "The band gap is indirect, from the zone-boundary point k = (0.5, 0.5, −0.5) to Γ. The least direct gap lies at Γ. Here k is in the reciprocal axes of the conventional cell.", "Without spin–orbit coupling, a wide gap in r²SCAN of an oxide of Bi is typically within about 10% of the measured edge of absorption."]}, "run_times": {"relaxation_and_ground_state": ["The learned potential PET-MAD, first guess at the structure, which DFT may not use (11 atoms): 14 s on 4 vCPUs (AMD EPYC).", "r²SCAN single point, 3 runs (11 atoms): from 6 s (36 k-points) to 16 s (240 k-points) on 4 vCPUs, summing to 35 s.", "r²SCAN relaxation (11 atoms, 48 k-points, 9 steps): 20 s on 4 vCPUs (Intel Xeon Platinum 8488C).", "r²SCAN single point with band energies, 2 runs (11 atoms, 45 k-points): 7 s (bands at 27 k-points) and 26 s (bands at 105 k-points) on 4 vCPUs (AMD EPYC).", "r²SCAN+SOC single point with band energies (11 atoms, 36 k-points, bands at 11 k-points): 21 s on 4 vCPUs (Intel Xeon 6975P-C).", "r²SCAN+SOC single point with band energies (11 atoms, 36 k-points, with a search for the band edges over many further k-points): 3 s on one H100 GPU.", "Together these used 8.2 vCPU-minutes and 3 s of an H100."]}}